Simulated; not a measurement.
{"formula": "Mg3Si2O5(OH)4", "space_group": "P31m", "property": "electric field gradients and quadrupole couplings", "method": {"name": "r²SCAN+rVV10", "program": "dft", "known_error": "In our tests on 74 crystals, 83 quadrupole couplings of various elements lay typically 10% from the measured ones, and within 25% four times in five, though small ones can be far off."}, "notes": ["The gradients are for atoms at rest. Vzz is the tensor's principal value of largest size. A coupling is the size of eQVzz/h, for the isotope's tabulated quadrupole moment Q (Stone, IAEA, INDC(NDS)-0833, 2021). A site's number counts its element's sites in the structure's order.", "Our tests had no ²H. Where water or a CH₃, NH₃ or NH₄ group turns, a measured coupling is an average, and can be far smaller.", "The remaining notes are on the crystal's structure and ground state.", "The gap in r²SCAN+rVV10 is typically 20 to 30% too narrow, by our tests."], "values": {"sites": {"Mg": {"Vzz_1e21_V_per_m2": 0.65, "asymmetry": 0.56, "Vzz_axis": "at 54° to its shortest bond (to O)", "isotope": "25Mg", "quadrupole_coupling_size_MHz": 3.12, "highest_NQR_line_MHz": 0.887}, "H1": {"Vzz_1e21_V_per_m2": 4.69, "asymmetry": 0.0, "isotope": "2H", "quadrupole_coupling_size_MHz": 0.324, "highest_NQR_line_MHz": 0.243}, "H2": {"Vzz_1e21_V_per_m2": 4.43, "asymmetry": 0.01, "isotope": "2H", "quadrupole_coupling_size_MHz": 0.306, "highest_NQR_line_MHz": 0.23}, "Si": {"Vzz_1e21_V_per_m2": -2.04, "asymmetry": 0.0}, "O1": {"Vzz_1e21_V_per_m2": 14.3, "asymmetry": 0.0, "isotope": "17O", "quadrupole_coupling_size_MHz": 8.85, "highest_NQR_line_MHz": 2.65}, "O2": {"Vzz_1e21_V_per_m2": 4.77, "asymmetry": 0.0, "isotope": "17O", "quadrupole_coupling_size_MHz": 2.95, "highest_NQR_line_MHz": 0.885}, "O3": {"Vzz_1e21_V_per_m2": 8.9, "asymmetry": 0.23, "isotope": "17O", "quadrupole_coupling_size_MHz": 5.51, "highest_NQR_line_MHz": 1.64}, "O4": {"Vzz_1e21_V_per_m2": 12.9, "asymmetry": 0.0, "isotope": "17O", "quadrupole_coupling_size_MHz": 8.0, "highest_NQR_line_MHz": 2.4}}}, "structure": {"cell": {"a": 5.302, "c": 7.216}, "sites": [["Mg", "3c", 0.3316, 0, 0], ["H", "1a", 0, 0, 0.2891], ["H", "3c", 0.6527, 0, 0.7329], ["Si", "2b", "1/3", "2/3", 0.3837], ["O", "1a", 0, 0, 0.1562], ["O", "2b", "1/3", "2/3", 0.1629], ["O", "3c", 0.5076, 0, 0.4675], ["O", "3c", 0.6656, 0, 0.8657]], "relaxed_in": "r²SCAN+rVV10", "starting_structure": "a measured one from the Crystallography Open Database"}, "ground_state": {"method": "r²SCAN+rVV10", "program": "dft", "energy_above_hull_meV_per_atom": 0, "magnetic_order": "none"}, "run_times": {"this_property": ["r²SCAN+rVV10 single point with electric field gradients (18 atoms, 245 k-points): 15 s on 4 vCPUs (AMD EPYC)."]}}